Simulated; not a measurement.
{"formula": "Co(CH4N2S)2(SCN)2", "space_group": "P-1", "property": "magnetic ordering temperature, exchange couplings and magnons", "method": {"name": "r²SCAN+rVV10 fit to collinear orders' energies, with a classical Monte Carlo", "program": "The DFT code and UppASD 6.0.2", "known_error": "On insulators in our tests, it came within a quarter of the measured ordering temperature for 8 of 17, and was mostly too high."}, "notes": ["The couplings are from the energies of collinear orders, with the relaxed crystal held. 14 runs were made, in cells of up to 46 atoms. The k-meshes have 18 to 20 points.", "The Curie–Weiss temperature is much rougher than an ordering temperature, and can have the wrong sign where couplings compete.", "A coupling's neighbours are the number of such pairs that an atom of its first site has, on average.", "With the same couplings, quantum spins S would have mean-field and Curie–Weiss temperatures (S + 1)/S times as large as these classical ones.", "The remaining notes are on the crystal's structure and ground state.", "Without a U, the gap in r²SCAN+rVV10 of a compound with moments on an open d shell can be several times too narrow.", "r²SCAN+rVV10 can choose the wrong magnetic order, or give one to a crystal that really has none."], "caution": "Some of these results are doubtful; see the notes after them.", "values": {"neel_temperature_K": 2.3, "mean_field_temperature_K": 9.5, "curie_weiss_temperature_K": -10, "model_keeps_the_order": true, "magnon_bandwidth_meV": 1.7, "fastest_magnon_speed_km_per_s": 0.95, "mean_spins_with_what_they_induce_μB": {"Co": 3.0}, "chief_couplings": [{"pair": "Co–Co", "distance_Å": 3.78, "neighbours": 2, "spins": "opposed", "J_meV": -1.14}, {"pair": "Co–Co", "distance_Å": 7.41, "neighbours": 2, "spins": "parallel", "J_meV": -0.04}, {"pair": "Co–Co", "distance_Å": 7.47, "neighbours": 2, "spins": "opposed", "J_meV": -0.13}]}, "structure": {"cell": {"a": 3.785, "b": 7.47, "c": 10.063, "alpha": 92.1, "beta": 98.39, "gamma": 105.64}, "sites": [["Co", "1a", 0, 0, 0], ["C", "2i", 0.0587, 0.1799, 0.2902], ["C", "2i", 0.4744, 0.7036, 0.1946], ["N", "2i", 0.0954, 0.099, 0.1926], ["N", "2i", 0.4174, 0.4496, 0.7901], ["N", "2i", 0.4386, 0.8031, 0.3003], ["H", "2i", 0.3649, 0.4969, 0.6981], ["H", "2i", 0.3603, 0.9213, 0.2857], ["H", "2i", 0.4026, 0.5298, 0.8717], ["H", "2i", 0.5185, 0.7724, 0.3957], ["S", "2i", 0.0092, 0.2908, 0.424], ["S", "2i", 0.383, 0.7713, 0.0328]], "relaxed_in": "r²SCAN+rVV10", "starting_structure": "a measured one from the Crystallography Open Database"}, "ground_state": {"method": "r²SCAN+rVV10", "program": "dft", "energy_above_hull_meV_per_atom": 109, "magnetic_order": "antiferromagnetic"}, "notes_on_the_results": {"notes": ["They are fitted to E = −Σ J e·e over pairs of unit vectors, so a positive J favours parallel spins. There are 4 couplings, out to 10.1 Å, which take in those of longer bonds. Of the couplings, 1 is too small to tell from none, and taken as none. The fit has no separate term for one bond within that reach. The fit misses the energies by 0.03 meV per spin, where those energies span 2.6 meV per spin.", "All of one atom's couplings add up to: Co +2.46 meV. In such a sum each counts as positive where it favours this order. In the model, parallel spins lie 2.5 meV per spin above this order, with the structure held.", "In the model this order is stable against every small turn, so no spiral, canting or other order lies lower.", "In one direction its order has next to no stiffness, since its layers or chains are hardly coupled or since couplings cancel, and a lone layer or chain of such spins never quite orders. So the Monte Carlo's figure is only an estimate: the temperature at which the order spreads across the finite sample that was simulated, or across one of its layers. Whether and where the real crystal orders would depend on its anisotropy and on quantum fluctuations, which are left out.", "The magnons are from linear spin-wave theory without anisotropy. The long waves' speed in the slowest direction couldn't be settled."]}, "run_times": {"this_property": ["r²SCAN+rVV10 single point, 14 runs (46 atoms, spin-polarised): from 11 s (18 k-points) to 22 s (20 k-points) on 16 vCPUs (AMD EPYC), summing to 3.7 min.", "UppASD, classical Heisenberg Monte Carlo temperature scan with the model's ground state and spin waves (2 spins and 6 couplings per cell, supercells of some thousands of spins): 42 s on 16 vCPUs (AMD EPYC).", "Together these used 71 vCPU-minutes."]}}